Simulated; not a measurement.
{"formula": "Ti2NbP", "space_group": "Cmcm", "property": "optical response and colour of a metal", "method": {"name": "r²SCAN", "program": "dft", "known_error": "In our tests on 21 metals, its reflectance near 633 nm missed the measured one by 4 percentage points in the median, but by 19 to 28 in copper, TiN and AuAl₂, and in an earlier test by 38 in VN."}, "notes": ["The spectrum is that of independent particles, without local fields or spin–orbit coupling. The free electrons' damping isn't calculated, but taken as 0.1 eV. The transitions between bands are smeared by 0.1 eV, and their lifetimes, which would smooth peaks and dips, are left out.", "A reflectance is a flat surface's at normal incidence, and the colour is that of its mirror reflection in daylight. They and ε are means over polarisations. The film is free-standing and has that mean ε, and the sunlight is AM1.5G. The sphere is far smaller than the wavelength, and a value for a range is a mean over photon energy.", "The lowest plasmon is taken as the first energy at which ε₁ rises through zero with an ε₂ under 2, or under 5 if that zero is sharp. The strongest peak of energy loss can lie far higher. Over 8 eV ε₁ often grazes zero, so the plasmon can be many eV wide, and another zero could have counted. Its energy hasn't been tested against measurement."], "values": {"unscreened_plasma_energy_of_free_electrons_eV": 2.81, "least_unscreened_plasma_energy_over_polarisations_eV": 2.52, "polarisation_of_plasmon_and_onset": "along c", "lowest_plasmon_eV": 19.96, "interband_onset_eV": null, "reflectance_percent": {"450 nm": 51, "550 nm": 53, "633 nm": 53, "650 nm": 54}, "permittivity_at_633_nm": {"ε1": 2.1, "ε2": 21}, "interband_ε2": {"0.5 eV": 84, "0.75 eV": 63, "1 eV": 46, "1.25 eV": 32, "1.5 eV": 26, "2 eV": 21, "3 eV": 17, "5 eV": 8.9}, "colour_CIELAB": {"L*": 78, "a*": 0, "b*": 2, "C*": 2}, "sunlight_absorbed_by_an_opaque_piece_percent": 42, "daylight_through_a_10_nm_film_percent": 21, "width_of_hyperbolic_range_eV": 0.0, "absorption_of_a_small_sphere_in_water_um2_per_um3": {"400 to 700 nm": 13, "700 to 1350 nm": 4.8}, "mean_interband_ε2_from_800_to_2500_nm": 48}, "structure": {"cell": {"a": 3.434, "b": 9.461, "c": 7.663}, "sites": [["Ti", "8f", 0, 0.1396, 0.0468], ["Nb", "4c", 0, 0.4471, 0.25], ["P", "4c", 0, 0.7352, 0.25]], "relaxed_in": "r²SCAN", "starting_structure": "a guess, made by putting other elements into another crystal's structure, and relaxing or resizing it with learned potentials"}, "ground_state": {"method": "r²SCAN", "program": "dft", "energy_above_hull_meV_per_atom": 0, "magnetic_order": "none"}, "notes_on_the_results": {"notes": ["The free electrons' plasma energy is 2.81 eV (2.9 along a, 2.5 along b and 3.0 along c). The plasmon is given for light polarised along c, where the crystal conducts best. That polarisation's ε₁ first rises through zero at 1.42 eV, but with an ε₂ of 22 that is too damped to count as a plasmon. The lowest zero that is sharp, or has little loss, is the plasmon at 19.96 eV.", "For light polarised along c, the ε₂ of the transitions between bands is already over 1 at 0.3 eV, the lowest energy that is looked at, so no onset is given. A clear window, in which it stays under 1 just above the plasmon, is looked for only where the plasmon lies under 5 eV.", "At 633 nm, depending on the polarisation, it reflects 54% along a, 56% along b and 51% along c, a contrast of 5 points.", "The absorption of a small sphere of it in water has no strong, clear peak between 0.5 and 5 eV, but rises to 60 μm² per μm³ by 5 eV. The sphere's plasmon needs ε₁ near −3.5 and a small ε₂.", "From 0.3 eV, the lowest energy that is looked at, to 1.28 eV, ε₁ is negative for one polarisation and positive for another, and that is the widest of several such stretches. But to count as hyperbolic it has to be larger in size than ε₂ in both, and no such range is 0.05 eV wide. Within that stretch it comes nearest at 0.92 eV, where ε is −9.2 + 53i along a, 9.1 + 52i along b and −14 + 50i along c."]}, "run_times": {"this_property": ["r²SCAN single point with independent-particle optics (8 atoms, 600 k-points, 300-point k-mesh for the optics, 112 bands, k·p interpolation between the k-points): 94 s on 4 vCPUs (AMD EPYC)."]}}